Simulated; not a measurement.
{"formula": "K4AgPu3O12", "space_group": "Im-3m", "property": "refractive index and optical absorption", "method": {"name": "r²SCAN by independent particles, moved to HSE06's gap, without excitons, local fields, phonons or spin–orbit coupling", "program": "dft", "known_error": "We have no test on magnets, and in our tests on 54 other crystals with direct gaps over 1.2 eV, it missed the refractive index measured below the gap by 3% on average."}, "notes": ["Spin–orbit coupling, which is left out, splits a partly filled f shell, and may change the gap and this spectrum markedly.", "The onsets share the error of HSE06's gap. We have no test on such magnets, and in our tests on four magnetic dioxides of actinides HSE06 missed the measured gap by 0.3 eV on average.", "The remaining notes are on the crystal's structure and ground state.", "A partly filled 5f shell has several states in r²SCAN, and a calculation can end in one that is up to 0.1 eV per atom above the lowest, with another gap and another ranking of the magnetic orders.", "r²SCAN puts the filled 5f levels of plutonium too high and the empty ones too low, so the real gap may be much wider than r²SCAN's, as it was by 1.5 to 2 eV in our tests of three dioxides.", "r²SCAN can choose the wrong magnetic order, or give one to a crystal that really has none."], "caution": "Some of these results are doubtful; see the notes after them.", "structure": {"cell": {"a": 8.538}, "sites": [["K", "8c", 0.25, 0.25, 0.25], ["Ag", "2a", 0, 0, 0], ["Pu", "6b", 0, 0.5, 0.5], ["O", "12d", 0.25, 0, 0.5], ["O", "12e", 0.2817, 0, 0]], "relaxed_in": "r²SCAN", "starting_structure": "a calculated one from the Alexandria database"}, "values": {"refractive_index_at_long_wavelengths": 2.22, "electronic_permittivity": 4.94, "refractive_index_at_589_nm": 2.45, "abbe_number": null, "onset_of_direct_absorption_at_1_per_μm_eV": 2.32, "onset_of_direct_absorption_at_10_per_μm_eV": 2.45, "direct_absorption_at_589_nm_per_μm": 0, "efficiency_of_an_ideal_solar_cell_0.5_μm_thick_by_direct_absorption_percent": 14.9}, "ground_state": {"method": "r²SCAN", "program": "dft", "energy_above_hull_meV_per_atom": 0, "magnetic_order": "antiferromagnetic", "kind_of_order_is_decided_in_this_method": false}, "notes_on_the_results": {"notes": ["Every transition is moved up by 1.62 eV, which makes the least direct gap 2.25 eV, as in HSE06. The band gap in HSE06 is 2.17 eV, and without phonons nothing is absorbed between the two. The calculated cell, of 40 atoms, is nearly 8 copies of a smaller one, whose bands it folds together, so the least direct gap here may be an indirect gap of that smaller cell.", "The transition across r²SCAN's least direct gap is forbidden or nearly so: its Kane energy 2|p|²/m is under 0.01 eV. No transition at that point up to 3.0 eV higher has a mean Kane energy of 1 eV.", "Some polarisation reaches 1 per μm at 2.28 eV, and at 2.43 eV all of them do, a spread of 0.15 eV.", "Up to 9 eV, the mean ε₂, smoothed by 0.1 eV, has peaks of 2.2 at 2.5 eV, 3.2 at 3.7 eV, 4.6 at 5.7 eV and 6.2 at 6.3 eV.", "The mean index doesn't rise from 656 nm to 486, where it is 2.38 and 2.34, so it has no Abbe number.", "Sunlight (AM1.5G) offers 11.2 mA/cm² above the band gap of 2.17 eV, of which a film 500 nm thick on a mirror, with no reflection at its front, absorbs 8.7 by direct transitions. With only the radiative loss of a perfect absorber with that gap, a film's efficiency would be 14.9%. That is as uncertain as the absorption near the edge.", "The shift exceeds the gap that it corrects, so the strength of the absorption near the edge is uncertain. Where that absorption is strong, the index is uncertain too, even at long wavelengths. In a magnet one shift for all transitions is crude, and those within an ion's own shell, which colour many such crystals, are missing. Its magnetic order, with its orbitals, has less symmetry than the given structure, and so adds to any difference between polarisations. Domains, or warmth, would average that part out. With Pu, spin–orbit coupling could lower the edge by anything from almost nothing to about 1.2 eV, and no value from this spectrum is corrected for that. If p, d or f levels of Pu form a band edge, spin–orbit coupling mixes them, which can brighten a weak or forbidden transition, though not one that parity forbids, and can shrink the spread between polarisations. r²SCAN misplaces the f levels of Pu, so the transitions from or to them are unreliable.", "The order of its spins splits polarisations that the given structure makes alike, so the spread of the onsets is unsure, and the birefringence may owe something to that order.", "The remaining notes are on the crystal's structure and ground state.", "The ground state's moments on plutonium are the spins alone, without the orbital moments that spin–orbit coupling brings. The real moments on plutonium, and their order, may be quite different, or they may vanish.", "The magnetic order is undecided, since the lowest states are too close to rank with confidence.", "The gap depends on the order: in r²SCAN and on the same k-points, another state, with a net moment of 1.0 μB per formula unit, has a gap that is 0.23 eV wider.", "In its magnetic order, a distortion shifts atoms by up to 0.07 Å, which is averaged out in the structure that is given.", "The ground state's band edges weren't searched for again with spin–orbit coupling, so its gap with that may be too wide."]}, "run_times": {"this_property": ["HSE06 single point with band energies, 2 runs (40 atoms, 16 k-points, bands at 3 k-points, spin-polarised): 20 to 36 min each on 32 vCPUs (Intel Xeon).", "PBEsol+U single point, 2 runs (40 atoms, 4 k-points, spin-polarised): 44 to 67 s each on 4 vCPUs (Intel Xeon).", "PBEsol+U search for the lowest filling of the orbitals (40 atoms, 4 k-points, spin-polarised, light settings): 11 min on 4 vCPUs (Intel Xeon).", "r²SCAN single point with independent-particle optics, 2 runs (40 atoms, 128 k-points, spin-polarised): 6.5 min (1 k-point for the optics, 124 empty bands) and 2.7 h (200 empty bands, k·p interpolation between the k-points) on 16 vCPUs (Intel Xeon).", "Together these used 75 vCPU-hours."]}}